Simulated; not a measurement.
{"molecule": "AlH2(NHMe)", "what": "The cross section and rate for the ionisation of dihydrido(methylamido)aluminium by electrons, with its polarisability, in the gas", "formula": "CH6AlN", "ligands": {"NHMe": "methylamido"}, "about": "Each species is calculated as one molecule in vacuum, in its lowest form found. Molecules are chosen to fill series, and some have never been made.", "series": ["The ions of MH2(NHMe), in the gas", "The ions of Al(NHMe)X2, in the gas", "The ions of AlH2X, in the gas", "The ions of AlHₙ(NHMe), in the gas"], "method": {"structure": "The lowest form found of the neutral, a singlet, from starts that the learned potential OrbMol-v2 proposed. It was relaxed in ωB97X-D3(BJ), in PySCF.", "cross_section": "The binary-encounter-Bethe (BEB) model of Kim and Rudd (Phys. Rev. A 50, 3954), a formula with no fitted constant, on the binding and kinetic energies of Hartree–Fock orbitals from PySCF 2.15.1. Those are in def2-TZVP. The level with the largest share (100%) of the orbital that ωB97X-D3(BJ)'s ion lacks is moved to ωB97M-V's vertical ionisation energy, as is any that lies above that, and the others keep Hartree–Fock's energies, which are often too deep. The rates depend strongly on those levels, so they're rougher than the peak. It's the total over all the ions that a collision gives, but leaves out excitation followed by autoionisation. Orbitals of like energies are listed together. Atoms beyond Ne have that basis uncontracted, and SBKJC core potentials, after Huo and Kim (Chem. Phys. Lett. 319, 576). Ionisation from those cores is left out.", "on_G₀W₀'s_levels": "The same sum, on ωB97X-D3(BJ)'s orbitals in that basis, with their binding energies from PySCF's G₀W₀ (density-fitted, by analytic continuation), and with no level moved. Each estimates a band of the photoelectron spectrum, without spin–orbit coupling, though beyond about 20 eV a real band often breaks up into satellites. Levels that DFT puts deeper than 40 eV only keep DFT's energies, and are marked so. A level's make-up is Löwdin's, in the free atoms' orbitals.", "dipole_and_polarisability": "ωB97M-V without its VV10 term, in PySCF, with all electrons in x2c-TZVPPall and diffuse functions. The polarisability is the electronic part alone, from the dipole in small static fields."}, "checks_against_measurements": ["On 13 measured peak cross sections of main-group molecules (etchants, CO2 and halides of Si, Ga, Ge and Sn), BEB on Hartree–Fock's levels is off by a mean of 1.54 Å² (20.6%), and it misses the limits that were set beforehand (20% in values, 50% in their differences, and 85% of those with the right sign). Its mean signed error is -9.8%, and its largest is 3.71 Å². Its differences between related molecules are 38% off, and 10 of the 11 that are clearly not zero have the right sign. On those 13, BEB on G₀W₀'s levels is off by 22.7%, and misses the limits too. On 7 more (alcohols, oxides of nitrogen and C2H2), which are too few to judge, the two are off by 12.5% and 20.6%, or 16.1% and 19.5% with a rough value for SiMe4.", "The rates, and the cross sections away from the peak, aren't checked.", "On 240 measured photoelectron bands up to 20 eV, of 50 small closed-shell molecules with no metal (matched in order), G₀W₀ is off by a mean of 0.24 eV (1.6%) and at most 1.0 eV, which passes the limit of 3% that was set beforehand. On 58 measured first bands of closed shells, many with heavy atoms, G₀W₀ is off by a mean of 0.15 eV (1.3%) and at most 0.5 eV, which passes the limit of 3% that was set beforehand. Radicals' aren't checked.", "On 16 measured polarisabilities (of hydrides, halides, three metallocenes and OsO4), ωB97M-V is off by a mean of 0.31 Å³ (3.6%), which passes the limit of 6% that was set beforehand, as do its trends. It had no case like this one, so this counts as unchecked."], "vertical_ionisation_energy_eV": {"ωB97M-V": 9.16, "PBE0-D3(BJ)": 9.03, "r²SCAN-D4": 8.99, "B2GP-PLYP-D3(BJ)": 9.14, "CCSD(T)": 9.25}, "Hartree–Fock_orbitals_[binding_eV,kinetic_eV,electrons]": [[10.1, 37.7, 2, "moved to the ionisation energy"], [11.5, 13.3, 2], [12.8, 27.4, 2], [14.2, 23.0, 2], [15.8, 26.8, 2], [15.8, 32.7, 2], [17.7, 29.2, 2], [24.1, 38.0, 2], [31.2, 47.1, 2], [306.0, 436.0, 2], [422.5, 601.9, 2]], "BEB_cross_section_Å²": {"10 eV": 0.123, "12 eV": 0.491, "15 eV": 1.54, "20 eV": 3.68, "30 eV": 6.59, "50 eV": 8.74, "70 eV": 9.05, "100 eV": 8.64, "200 eV": 6.66, "500 eV": 3.82, "1000 eV": 2.29}, "its_peak": {"eV": 68, "Å²": 9.06}, "BEB_rate_coefficient_for_Maxwellian_electrons_m³_per_s": {"kT = 2 eV": {"value": 2.8e-16, "with_the_methods'_highest_and_lowest_ionisation_energies": [2.7e-16, 3e-16]}, "kT = 3 eV": {"value": 2.1e-15, "with_the_methods'_highest_and_lowest_ionisation_energies": [2.1e-15, 2.2e-15]}, "kT = 5 eV": {"value": 1.3e-14, "with_the_methods'_highest_and_lowest_ionisation_energies": [1.3e-14, 1.4e-14]}, "kT = 10 eV": {"value": 6.7e-14, "with_the_methods'_highest_and_lowest_ionisation_energies": [6.6e-14, 6.8e-14]}}, "on_G₀W₀'s_levels": {"G₀W₀_levels_[binding_eV,kinetic_eV,electrons,make-up]": [[9.4, 38.2, 2, "75% N 2p"], [11.3, 13.5, 2, "67% H 1s, 29% Al 3p"], [12.2, 30.3, 2, "38% H 1s, 33% N 2p"], [13.7, 22.8, 2, "45% H 1s, 29% C 2p"], [15.0, 27.2, 2, "54% C 2p, 29% H 1s"], [15.0, 32.0, 2, "40% N 2p, 24% C 2p"], [16.5, 29.2, 2, "44% N 2p, 24% C 2p"], [21.7, 39.2, 2, "35% H 1s, 31% C 2s"], [27.0, 47.8, 2, "49% N 2s"], [280.0, 435.5, 2, "99% C 1s", "DFT's"], [391.4, 601.4, 2, "100% N 1s", "DFT's"]], "BEB_cross_section_Å²": {"10 eV": 0.0802, "12 eV": 0.472, "15 eV": 1.64, "20 eV": 4.01, "30 eV": 7.11, "50 eV": 9.33, "70 eV": 9.62, "100 eV": 9.15, "200 eV": 7.03, "500 eV": 4.02, "1000 eV": 2.41}, "its_peak": {"eV": 66, "Å²": 9.63}, "BEB_rate_coefficient_for_Maxwellian_electrons_m³_per_s": {"kT = 2 eV": 2.8e-16, "kT = 3 eV": 2.2e-15, "kT = 5 eV": 1.4e-14, "kT = 10 eV": 7.2e-14}, "agreement": "Its first level, at 9.40 eV, is 3% above ωB97M-V's vertical ionisation energy. Its peak is 6% above that on Hartree–Fock's levels, and its rate at kT = 3 eV is 5% above theirs."}, "in_ωB97M-V": {"dipole_moment_D": 1.15, "mean_polarisability_Å³": 7.74}, "atoms_in_ωB97X-D3(BJ)_Å": "Al 0.000 0.000 0.000; H -0.184 0.536 -1.476; H 0.917 0.684 1.092; C -0.860 -2.142 1.752; N -0.880 -1.461 0.466; H -1.853 -2.177 2.217; H -0.196 -1.610 2.438; H -0.491 -3.171 1.669; H -1.485 -1.924 -0.197", "run_times": ["ωB97X-D3(BJ) relaxations of a neutral species, with its vibrations, and its single points in four functionals and with spin–orbit coupling, and its ions at that structure, its Hartree–Fock orbitals and its dipole in small fields, in PySCF (9 atoms): 274 s on 4 vCPUs (AMD EPYC).", "ωB97X-D3(BJ) single points of a neutral and its cation, with the neutral's Hartree–Fock orbitals and G0W0 levels, in PySCF (9 atoms): 21 s on 4 vCPUs (Intel Xeon)."]}